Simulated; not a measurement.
{"formula": "CsCoTiSe3", "space_group": "P2_1/m", "property": "magnetic ground state among collinear orders", "method": {"name": "r²SCAN+rVV10", "program": "dft", "known_error": "On insulators without a U in our tests, it told rightly whether a magnet has a net moment or is an antiferromagnet in 124 of 135, missed measured ordered moments by 0.4 μB on average, and gave an order to 9 of 22 that really have none. Its competing phases and elements may have used any of our builds. Put on one zero, their energies agreed within 0.13 meV per atom in nine of ten, but about one magnetic run in fifty ended in another state."}, "notes": ["The moments are spins alone, and a site's is that within a sphere whose radius is about 0.4 of its atom's shortest bond.", "r²SCAN's large moments can open a gap in a chalcogenide or pnictide of Fe, Co or Ni that is really a metal, as FeSe is, though a real gap may also be over twice as wide.", "r²SCAN puts the magnetic metals Cr, Fe and Co too low in energy beside many of their compounds, so this crystal's energy above the hull may be too high."], "caution": "Some of these results are doubtful; see the notes after them.", "values": {"magnetic_order": "antiferromagnetic", "kind_of_order_is_decided_in_this_method": true, "net_moment_μB_per_formula_unit": 0.0, "site_moments_μB": {"Co": [1.84, -1.84], "Ti": [0.17, -0.17]}, "list_of_orders": [{"order": "spins opposed in half of the Co–Co pairs at 2.58 Å, half at 8.34 Å and half at 9.00 Å", "energy_meV_per_magnetic_atom": -24}, {"order": "spins opposed in all of the Co–Co pairs at 2.58 Å, none at 8.34 Å and none at 9.00 Å", "energy_meV_per_magnetic_atom": -21}, {"order": "spins opposed in all of the Co–Co pairs at 2.58 Å, none at 8.34 Å and all at 9.00 Å", "energy_meV_per_magnetic_atom": -21}, {"order": "the ground state's order (spins opposed in all of the Co–Co pairs at 2.58 Å, all at 8.34 Å and all at 9.00 Å)", "energy_meV_per_magnetic_atom": -21}, {"order": "parallel spins", "energy_meV_per_magnetic_atom": 0}]}, "structure": {"cell": {"a": 9.114, "b": 3.745, "c": 9.983, "beta": 117.19}, "sites": [["Cs", "2e", 0.013, 0.25, 0.2623], ["Co", "2e", 0.5307, 0.25, 0.6093], ["Ti", "2e", 0.4681, 0.25, 0.1614], ["Se", "2e", 0.3479, 0.25, 0.8663], ["Se", "2e", 0.6593, 0.25, 0.4406], ["Se", "2e", 0.7386, 0.25, 0.8628]], "relaxed_in": "r²SCAN+rVV10", "starting_structure": "a calculated one from the Alexandria database"}, "ground_state": {"method": "r²SCAN+rVV10", "program": "dft", "energy_above_hull_meV_per_atom": 9}, "notes_on_the_results": {"notes": ["By their coarse meshes of k-points, the list's energies can be several meV off.", "Spins are opposed in all of the Co–Co pairs at 2.73 Å and in none at 3.74 Å. The spins form alternating (001) layers, 1.9 to 6.9 Å apart.", "This is the lowest state found from ten collinear starts. The list's distances and energies, per Co, are from rougher runs with fewer k-points, on the structure relaxed from parallel spins. With the two compared states relaxed and with the full k-points, this state lies 60 meV per Co below parallel spins. The order that is lowest in the list ends 1.1 meV per Co above this one. The list leaves out further states, from −21 up. In the list, the state at 0 is a metal.", "By our own fit to the orders' energies, the couplings compete. So a non-collinear order, which this search leaves out, may be lower.", "This order ends lower than in the list, after a relaxation that strains the crystal by up to 1.1% and shifts atoms by up to 0.12 Å."]}}